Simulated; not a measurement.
{"formula": "TaCl4", "space_group": "C2/m", "property": "lattice thermal conductivity", "of": {"temperature_K": 600}, "method": {"name": "the phonons' Boltzmann equation with three-phonon, four-phonon and isotope scattering, and wave-like tunnelling between branches, on forces from r²SCAN+rVV10", "program": "The DFT code, phono3py 4.13 and FourPhonon 1.3, with our own scripts for the force constants", "known_error": "In our test of r²SCAN+rVV10 near 300 K on 14 crystals of layers or chains, and none of molecules, it was typically a factor of 1.4 from the measured value, and mostly too high."}, "notes": ["The conductivity is a mean over directions, for the perfect lattice as it is at 0 K, whether or not that survives to this temperature.", "The force constants were fitted to the forces in 142 randomly displaced supercells, with Born charges found by perturbation theory with r²SCAN.", "The strongest bonds set the cubic forces' share, which says little of a loosely held atom.", "The carriers' medians are weighted by the heat that each mode carries, and that of the free path needn't be the product of the other two. These medians follow whichever modes still carry the heat, so more scattering can raise them.", "The carriers' speed along a direction is only its part that way, and the figures that name no direction are of the mean.", "Branches are counted from the lowest at each wavevector.", "The phonons' mesh has 990 wavevectors, and a listed mode's share of the heat is that of all its equivalent wavevectors together. The modes nearest Γ also stand for the longer waves that the mesh misses, so their shares, and those of the lowest frequencies, depend on the mesh. The four-phonon rates are sampled at random, so the lifetime and share of a mode that is scattered mostly that way can be far off.", "Tunnelling between branches is in the conductivity, and is left out of the shares of the heat and of the medians.", "An element's sites are numbered in the order in which the structure lists them.", "Wavevectors q are in the reciprocal axes of the conventional cell.", "The values leave out spin–orbit coupling.", "The remaining notes are on the crystal's structure and ground state.", "The gap of a halide in r²SCAN+rVV10 is typically 25 to 35% too narrow, by our tests."], "caution": "Some of these results are doubtful; see the notes after them.", "values": {"conductivity_W_per_m_K": 1.5, "conductivity_by_axis_W_per_m_K": {"a": 0.37, "b": 3.6, "c": 0.41}, "principal_conductivities_W_per_m_K": [0.34, 0.41, 3.6], "isotopically_pure_conductivity_W_per_m_K": 1.5, "conductivity_in_100_nm_grains_W_per_m_K": 1.3, "conductivity_by_axis_within_one_100_nm_grain_W_per_m_K": {"a": 0.34, "b": 3.2, "c": 0.38}, "frequency_below_which_heat_is_carried_in_100_nm_grains_cm-1": {"50%": 49, "90%": 141}, "percent_of_heat_by_the_lowest_three_branches_in_100_nm_grains": 65, "lattice_thermal_diffusivity_mm2_per_s": 0.88, "isochoric_heat_capacity_MJ_per_m3_K": 1.67, "heat_carriers": {"median_free_path_nm": 8.0, "median_speed_km_per_s": 2.2, "median_lifetime_ps": 3.2, "percent_of_heat_capacity_that_carries_half_the_heat": 2.4}, "heat_carriers_along_the_best_direction": {"median_speed_km_per_s": 2.6, "median_lifetime_ps": 2.9, "percent_of_heat_capacity_that_carries_half_the_heat": 1.9}, "heat_carriers_along_the_worst_direction": {"median_speed_km_per_s": 1.0, "median_lifetime_ps": 4.3, "percent_of_heat_capacity_that_carries_half_the_heat": 0.61}, "frequency_below_which_heat_is_carried_cm-1": {"50%": 46, "90%": 134}, "percent_of_heat_by_frequency_cm-1": {"0 to 40": 41, "40 to 60": 22, "60 to 80": 13, "80 to 100": 9, "100 to 120": 3, "120 to 140": 3, "140 to 160": 3, "160 to 180": 2, "over 180": 4}, "percent_of_heat_by_branch": {"1": 13, "2": 20, "3": 36, "4": 5, "5": 2, "6": 7, "7 to 30": 17}, "modes_that_carry_the_most_heat": [{"branch": 3, "at": "q = (0, 1/11, 0)", "equivalent_wavevectors": 2, "frequency_cm-1": 21, "speed_km_per_s": 4.7, "lifetime_ps": 46, "percent_of_heat": 4.1}, {"branch": 3, "at": "q = (1/5, 1/11, −1/9)", "equivalent_wavevectors": 4, "frequency_cm-1": 23, "speed_km_per_s": 4.3, "lifetime_ps": 16, "percent_of_heat": 2.7}, {"branch": 3, "at": "q = (0, 1/11, 1/9)", "equivalent_wavevectors": 4, "frequency_cm-1": 23, "speed_km_per_s": 4.2, "lifetime_ps": 16, "percent_of_heat": 2.7}, {"branch": 3, "at": "q = (1/5, 1/11, 0)", "equivalent_wavevectors": 4, "frequency_cm-1": 25, "speed_km_per_s": 4.1, "lifetime_ps": 11, "percent_of_heat": 1.6}, {"branch": 3, "at": "q = (1/5, 1/11, −2/9)", "equivalent_wavevectors": 4, "frequency_cm-1": 26, "speed_km_per_s": 3.6, "lifetime_ps": 12, "percent_of_heat": 1.2}, {"branch": 3, "at": "q = (0, 2/11, 1/9)", "equivalent_wavevectors": 4, "frequency_cm-1": 43, "speed_km_per_s": 4.4, "lifetime_ps": 6.9, "percent_of_heat": 0.9}, {"branch": 2, "at": "q = (0, 1/11, 2/9)", "equivalent_wavevectors": 4, "frequency_cm-1": 25, "speed_km_per_s": 3.0, "lifetime_ps": 13, "percent_of_heat": 0.8}, {"branch": 3, "at": "q = (1/5, 2/11, −1/9)", "equivalent_wavevectors": 4, "frequency_cm-1": 43, "speed_km_per_s": 4.4, "lifetime_ps": 6.0, "percent_of_heat": 0.8}], "heat_capacity_weighted_anharmonic_linewidth_percent_of_frequency": 4.9, "that_linewidth_without_four_phonon_scattering_percent": 2.9, "cubic_forces_at_classical_thermal_displacements_percent_of_harmonic": 23, "four_phonon_percent_of_heat_carrying_phonons_scattering": 31, "tunnelling_percent_of_conductivity": 10}, "structure": {"cell": {"a": 11.755, "b": 6.752, "c": 8.177, "beta": 131.78}, "sites": [["Ta", "4g", 0, 0.2185, 0], ["Cl", "4i", 0.2172, 0, 0.1814], ["Cl", "4i", 0.3116, 0, 0.8423], ["Cl", "8j", 0.0299, 0.2446, 0.3078]], "relaxed_in": "r²SCAN+rVV10", "starting_structure": "a measured one from the Crystallography Open Database"}, "ground_state": {"method": "r²SCAN+rVV10", "program": "dft", "energy_above_hull_meV_per_atom": 8, "magnetic_order": "none"}, "notes_on_the_results": {"notes": ["The direction of the lowest principal value lies 2° from the normal to b and c.", "Across weak bonds the value is the least sure: in three layered crystals, other random supercells moved it by 11 to 24%, and the ratio of the best direction to the worst by up to 37%. The middle principal value, 0.41, may be too high, since 23% of it is tunnelling between modes, which this method overestimates across weakly bound chains or molecules.", "The conductivity would be 58% higher without four-phonon scattering, and 7% lower in the relaxation-time approximation.", "Our own correction for the longest sound waves, which phono3py's mesh samples poorly, gives 5% of the conductivity.", "The grains' walls are taken to scatter every phonon. The conductivity in grains includes 0.15 W/(m K) of tunnelling, which was calculated again with the walls' scattering added to the modes' widths. The values by axis within one grain include tunnelling.", "Tunnelling isn't calculated again for the mean values without four-phonon scattering and with one isotope of each element, but is held at 0.15 W/(m K).", "By the fitted force constants, the lowest optical mode at Γ is 50 cm⁻¹, with 100% of its kinetic energy on Cl (61% on Cl3 and 23% on Cl1); and the lowest mode of the waves that double the cell, at q = (0, 0, 1/2), is 19 cm⁻¹, moving the atoms mostly along a, with 57% of its kinetic energy on Ta and 43% on Cl (20% on Cl3 and 12% on Cl1). Under 40 cm⁻¹ the fit can be off by tens of cm⁻¹, and can hide a weak instability. A mode can be low because its atoms are heavy, so these shares needn't show which atom is held most loosely.", "At 600 K its phonons are strongly damped. Heat then also shifts their frequencies, which is left out, and can change the value by a third or more.", "A separate calculation of its harmonic spectrum, by frozen waves, found no imaginary mode at its own wavevectors.", "The remaining notes are on the crystal's structure and ground state.", "Learned potentials relaxed some other structures of this formula and put them higher, and DFT didn't calculate them, so one may still be lower."]}, "run_times": {"this_property": ["Drawing of randomly displaced supercells: 2 s on 4 vCPUs (AMD EPYC).", "r²SCAN+rVV10 single point, 142 runs: from 5 s (50 atoms, 6 k-points) to 18 s (50 atoms, 12 k-points) on 16 vCPUs, summing to 25 min.", "r²SCAN+rVV10 single point, 4 runs (30 atoms, 2×2×2 k-mesh): 13 to 18 s each on 4 vCPUs (AMD EPYC), summing to 61 s.", "r²SCAN DFPT permittivity and Born charges with their ground state (10 atoms, 100 k-points, further k-points of its own for the field's response): 17 s on 16 vCPUs (AMD EPYC).", "phono3py and FourPhonon, phonon Boltzmann transport with three-phonon scattering and randomly sampled four-phonon processes, after a fit of force constants to given forces (10 atoms, 990 three-phonon q-points): 5.5 min on 16 vCPUs (AMD EPYC).", "Together these used 8.2 vCPU-hours."]}}